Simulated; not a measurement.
{"formula": "NaCaMnH6", "space_group": "F-43m", "property": "band gap and magnetic moments under pressure", "method": {"name": "r²SCAN, from cells of slightly less and more volume with the shape and atoms relaxed, at 0 K", "program": "dft", "known_error": "In our tests of r²SCAN on nine mostly stiff crystals without moments, the gap's dE/d ln V was on average 1.0 eV from the measured one and its dE/dP 7 meV per GPa, though a soft crystal's error per GPa can be many times that, and those tests say nothing of a magnet's slopes."}, "notes": ["The remaining notes are on the crystal's structure and ground state.", "r²SCAN can choose the wrong magnetic order, or give one to a crystal that really has none."], "caution": "Some of these results are doubtful; see the notes after them.", "values": {"gap_slope_with_pressure_meV_per_GPa": 1.6, "gap_slope_with_log_volume_eV": -0.07, "least_direct_gap_slope_with_log_volume_eV": -0.07, "log_moment_slope_with_log_volume": 0.12, "hydrostatic_bulk_modulus_GPa": 42.1}, "structure": {"cell": {"a": 7.129}, "sites": [["Na", "4a", 0, 0, 0], ["Ca", "4b", 0.5, 0.5, 0.5], ["Mn", "4c", 0.25, 0.25, 0.25], ["H", "24g", 0.0204, 0.25, 0.25]], "relaxed_in": "r²SCAN", "starting_structure": "a calculated one, made by putting other elements into a structure from the Materials Project or the Crystallography Open Database and relaxing it with the learned potential PET-OMat"}, "ground_state": {"method": "r²SCAN", "program": "dft", "energy_above_hull_meV_per_atom": 10, "band_gap_eV": 0.72, "magnetic_order": "antiferromagnetic"}, "notes_on_the_results": {"notes": ["With 2% less and more volume (steps of 0.02 in ln V), and the shape and atoms relaxed, in the same magnetic order, the pressure changes by +0.87 and −0.82 GPa, which is a bulk modulus of 42.1 GPa.", "The r²SCAN gap changes by +1 meV when squeezed and by −1 meV when stretched, so dE/d ln V is −0.07 eV and dE/dP is 1.6 meV per GPa.", "The gap stays direct, so the least direct gap has nearly the same slope.", "The integral of the spin density's size, which is 0.28 μB per atom, changes by −0.24% when squeezed and by +0.25% when stretched, so d ln m/d ln V is 0.12.", "Its elastic constants didn't settle whether the structure is mechanically stable, and these results are for it with its symmetry kept.", "A slope of under 1 eV in the volume is within the method's error, so even its sign is unsure.", "The remaining notes are on the crystal's structure and ground state.", "In its magnetic order, a distortion strains the crystal by up to 2.8% and shifts atoms by up to 0.05 Å, which is averaged out in the structure that is given.", "Without a U, the gap in r²SCAN of a compound with moments on an open d shell can be several times too narrow."]}, "run_times": {"this_property": ["r²SCAN relaxation in a fixed cell, 7 runs (18 atoms, 200 k-points, spin-polarised): from 7 s to 17 s (both of those: 3 steps) on 16 vCPUs, summing to 80 s.", "r²SCAN single point with band energies, 3 runs (18 atoms, 200 k-points, bands at 31 k-points, spin-polarised): 7 to 13 s each on 16 vCPUs, summing to 32 s.", "Together these used 30 vCPU-minutes."]}}